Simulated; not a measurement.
{"formula": "KAgPS3", "space_group": "C2/m", "property": "refractive index and optical absorption", "method": {"name": "r²SCAN+rVV10 by independent particles, moved to HSE06's gap, without excitons, local fields, phonons or spin–orbit coupling", "program": "dft", "known_error": "In our tests on 54 crystals with direct gaps over 1.2 eV, it missed the refractive index measured below the gap by 3% on average, while Abbe numbers were about a quarter too high, and absorption near the edge was often only half the measured."}, "notes": ["Local fields, which are strong in a molecule or a molecular ion, would lower the index most along its bonds, and can halve the birefringence.", "The onsets share the error of HSE06's gap. In our tests on 80 compounds of Cu or Ag, HSE06 missed the measured gap by 0.35 eV on average, and was usually too narrow.", "Coordinates of k are in the reciprocal axes of the conventional cell.", "The remaining notes are on the crystal's structure and ground state.", "r²SCAN+rVV10 puts Cu's and Ag's filled d levels too high, so such a compound's gap is typically 0.6 to 1.1 eV too narrow, and can close."], "values": {"refractive_index_at_long_wavelengths": 2.26, "electronic_permittivity": 5.1, "refractive_index_at_589_nm": 2.38, "refractive_index_at_589_nm_by_polarisation": {"at 29° from a": 2.33, "at 56° from c": 2.38, "along b": 2.44}, "birefringence_at_long_wavelengths": 0.058, "birefringence_at_589_nm": 0.111, "abbe_number": null, "onset_of_direct_absorption_at_1_per_μm_eV": 2.62, "onset_above_band_gap_eV": 0.07, "onset_of_direct_absorption_at_10_per_μm_eV": 3.76, "direct_absorption_at_589_nm_per_μm": 0, "efficiency_of_an_ideal_solar_cell_0.5_μm_thick_by_direct_absorption_percent": 9.3}, "structure": {"cell": {"a": 11.655, "b": 6.833, "c": 7.952, "beta": 116.8}, "sites": [["K", "4i", 0.1961, 0, 0.7233], ["Ag", "4g", 0, 0.2292, 0], ["P", "4i", 0.4772, 0, 0.3456], ["S", "4i", 0.2878, 0, 0.1826], ["S", "8j", 0.07, 0.2514, 0.3288]], "relaxed_in": "r²SCAN+rVV10", "starting_structure": "a calculated one, made by putting other elements into a structure from the Materials Project or the Crystallography Open Database and relaxing it with the learned potential PET-OMat"}, "ground_state": {"method": "r²SCAN+rVV10", "program": "dft", "energy_above_hull_meV_per_atom": 16, "magnetic_order": "none"}, "notes_on_the_results": {"notes": ["Every transition is moved up by 0.68 eV, which makes the least direct gap 2.57 eV, as in HSE06. That is also its band gap, to within 0.02 eV.", "The transition across r²SCAN+rVV10's least direct gap, at the zone-boundary point k = (1, 0, −0.5), is allowed: its Kane energy 2|p|²/m is 1.55 eV, as a mean over polarisations.", "Some polarisation reaches 1 per μm at 2.58 eV, and at 3.61 eV all of them do, a spread of 1.03 eV. The first polarisation lies along b and the last at 42° from a, 90° apart.", "Up to 10 eV, the mean ε₂, smoothed by 0.1 eV, has peaks of 7.3 at 6.0 eV and 5.6 at 8.7 eV.", "The mean index rises by 0.1425 from 656 to 486 nm, for an Abbe number of 9.7, which doesn't count, since the crystal absorbs at or near those wavelengths.", "Sunlight (AM1.5G) offers 5.6 mA/cm² above the band gap of 2.55 eV, of which a film 500 nm thick on a mirror, with no reflection at its front, absorbs 4.5. With only the radiative loss of a perfect absorber with that gap, a film's efficiency would be 9.3%.", "The remaining notes are on the crystal's structure and ground state.", "The crystal lies 16 meV per atom above another structure of this formula, one built by analogy with a form of KAgPSe₃, in space group P2_1/c."]}, "run_times": {"this_property": ["HSE06 single point with band energies (12 atoms, 36 k-points, bands at 3 k-points): 18 s on 16 vCPUs (Intel Xeon).", "r²SCAN+rVV10 single point with independent-particle optics (12 atoms, 60 k-points, 104 bands, k·p interpolation between the k-points): 37 s on 4 vCPUs (AMD EPYC).", "r²SCAN+rVV10 single point with independent-particle optics (12 atoms, 60 k-points, 1 k-point for the optics, 21 empty bands): 47 s on 4 vCPUs (Intel Xeon).", "Together these used 10 vCPU-minutes."]}}